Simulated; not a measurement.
{"formula": "HfRh2Ag", "space_group": "P4/mmm", "property": "electric field gradients and quadrupole couplings", "method": {"name": "r²SCAN", "program": "dft", "known_error": "In our tests on 74 crystals, 83 quadrupole couplings of various elements lay typically 10% from the measured ones, and within 25% four times in five, though small ones can be far off."}, "notes": ["The gradients are for atoms at rest. Vzz is the tensor's principal value of largest size. A coupling is the size of eQVzz/h, for the isotope's tabulated quadrupole moment Q (Stone, IAEA, INDC(NDS)-0833, 2021).", "Spin–orbit coupling is left out, which can move the gradients at and beside Hf. In our tests it moved some heavy elements' by next to nothing, and Bi's in Bi₂Se₃ by over half."], "caution": "Some of these results are doubtful; see the notes after them.", "values": {"sites": {"Hf": {"Vzz_1e21_V_per_m2": -4.48, "asymmetry": 0.0, "Vzz_axis": "along c", "isotope": "177Hf", "quadrupole_coupling_size_MHz": 365, "highest_NQR_line_MHz": 78.2}, "Rh": {"Vzz_1e21_V_per_m2": -6.49, "asymmetry": 0.33}, "Ag": {"Vzz_1e21_V_per_m2": -4.82, "asymmetry": 0.0}}}, "structure": {"cell": {"a": 4.119, "c": 3.716}, "sites": [["Hf", "1a", 0, 0, 0], ["Rh", "2e", 0, 0.5, 0.5], ["Ag", "1c", 0.5, 0.5, 0]], "relaxed_in": "r²SCAN", "starting_structure": "a calculated one from the Alexandria database"}, "ground_state": {"method": "r²SCAN", "program": "dft", "energy_above_hull_meV_per_atom": 106, "magnetic_order": "none"}, "notes_on_the_results": {"notes": ["At Rh and Ag, a coarser mesh of k-points may change the gradient by up to a quarter, or by 0.04 × 10²¹ V/m² where it is small."]}, "run_times": {"this_property": ["r²SCAN single point with electric field gradients (4 atoms, 15,162 k-points): 11 s on 16 vCPUs (AMD EPYC).", "r²SCAN single point with electric field gradients (4 atoms, 5,880 k-points): 25 s on 4 vCPUs (AMD EPYC).", "Together these used 4.6 vCPU-minutes."]}}